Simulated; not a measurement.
{"formula": "Cu2HfTe3", "space_group": "C2/m", "property": "lattice thermal conductivity", "of": {"temperature_K": 300}, "method": {"name": "the phonons' Boltzmann equation with three-phonon, four-phonon and isotope scattering, and wave-like tunnelling between branches, on forces from r²SCAN", "program": "The DFT code, phono3py 4.13 and FourPhonon 1.3, with our own scripts for the force constants", "known_error": "In our test of r²SCAN near 300 K on 44 crystals that are bonded in three dimensions, it lay typically 13% above single crystals' measured values and 50% above polycrystals', and one in ten was off by a factor of 2."}, "notes": ["The conductivity is a mean over directions, for the perfect lattice as it is at 0 K, whether or not that survives to this temperature.", "The force constants were fitted to the forces in 118 randomly displaced supercells, without the long-range forces of Born charges, for which the crystal's gap in r²SCAN is too narrow.", "The strongest bonds set the cubic forces' share, which says little of a loosely held atom.", "The carriers' medians are weighted by the heat that each mode carries, and that of the free path needn't be the product of the other two. These medians follow whichever modes still carry the heat, so more scattering can raise them.", "The carriers' speed along a direction is only its part that way, and the figures that name no direction are of the mean.", "Branches are counted from the lowest at each wavevector.", "The phonons' mesh has 810 wavevectors, and a listed mode's share of the heat is that of all its equivalent wavevectors together. The modes nearest Γ also stand for the longer waves that the mesh misses, so their shares, and those of the lowest frequencies, depend on the mesh.", "Tunnelling between branches is in the conductivity, and is left out of the shares of the heat and of the medians.", "An element's sites are numbered in the order in which the structure lists them.", "Wavevectors q are in the reciprocal axes of the conventional cell.", "The values leave out spin–orbit coupling.", "The remaining notes are on the crystal's structure and ground state.", "The ground state's two gaps alone don't show whether spin–orbit coupling has inverted the bands.", "r²SCAN puts Cu's and Ag's filled d levels too high, so such a compound's gap is typically 0.6 to 1.1 eV too narrow, and can close."], "structure": {"cell": {"a": 20.421, "b": 4.079, "c": 7.314, "beta": 98.89}, "sites": [["Cu", "4i", 0.0487, 0, 0.1492], ["Cu", "4i", 0.2859, 0, 0.5752], ["Hf", "4i", 0.3535, 0, 0.9469], ["Te", "4i", 0.0807, 0, 0.8226], ["Te", "4i", 0.2496, 0, 0.2176], ["Te", "4i", 0.4152, 0, 0.6389]], "relaxed_in": "r²SCAN", "starting_structure": "a measured one from the Crystallography Open Database"}, "values": {"conductivity_W_per_m_K": 2.4, "conductivity_by_axis_W_per_m_K": {"a": 2.1, "b": 3.5, "c": 1.6}, "principal_conductivities_W_per_m_K": [1.5, 2.2, 3.5], "isotopically_pure_conductivity_W_per_m_K": 2.4, "conductivity_in_100_nm_grains_W_per_m_K": 1.5, "conductivity_by_axis_within_one_100_nm_grain_W_per_m_K": {"a": 1.2, "b": 2.2, "c": 0.93}, "frequency_below_which_heat_is_carried_in_100_nm_grains_cm-1": {"50%": 38, "90%": 73}, "percent_of_heat_by_the_lowest_three_branches_in_100_nm_grains": 71, "lattice_thermal_diffusivity_mm2_per_s": 1.5, "isochoric_heat_capacity_MJ_per_m3_K": 1.6, "heat_carriers": {"median_free_path_nm": 55, "median_speed_km_per_s": 1.7, "median_lifetime_ps": 30, "percent_of_heat_capacity_that_carries_half_the_heat": 0.61}, "heat_carriers_along_the_best_direction": {"median_speed_km_per_s": 1.4, "median_lifetime_ps": 21, "percent_of_heat_capacity_that_carries_half_the_heat": 0.62}, "heat_carriers_along_the_worst_direction": {"median_speed_km_per_s": 1.2, "median_lifetime_ps": 34, "percent_of_heat_capacity_that_carries_half_the_heat": 0.25}, "frequency_below_which_heat_is_carried_cm-1": {"50%": 27, "90%": 61}, "percent_of_heat_by_frequency_cm-1": {"0 to 10": 7, "10 to 20": 27, "20 to 30": 20, "30 to 40": 16, "40 to 50": 13, "50 to 60": 7, "60 to 70": 4, "70 to 80": 2, "over 80": 5}, "percent_of_heat_by_branch": {"1": 25, "2": 31, "3": 26, "4": 5, "5": 3, "6": 1, "7 to 36": 8}, "modes_that_carry_the_most_heat": [{"branch": 3, "at": "q = (0, 1/15, 0)", "equivalent_wavevectors": 2, "frequency_cm-1": 19, "speed_km_per_s": 3.5, "lifetime_ps": 110, "percent_of_heat": 3.6}, {"branch": 3, "at": "q = (1/3, 0, 0)", "equivalent_wavevectors": 2, "frequency_cm-1": 20, "speed_km_per_s": 3.5, "lifetime_ps": 78, "percent_of_heat": 2.7}, {"branch": 2, "at": "q = (1/3, 1/15, 0)", "equivalent_wavevectors": 4, "frequency_cm-1": 16, "speed_km_per_s": 2.0, "lifetime_ps": 130, "percent_of_heat": 2.4}, {"branch": 2, "at": "q = (1/3, 0, 0)", "equivalent_wavevectors": 2, "frequency_cm-1": 10, "speed_km_per_s": 1.8, "lifetime_ps": 270, "percent_of_heat": 2.3}, {"branch": 3, "at": "q = (1/3, 1/15, 0)", "equivalent_wavevectors": 4, "frequency_cm-1": 26, "speed_km_per_s": 3.2, "lifetime_ps": 43, "percent_of_heat": 2.1}, {"branch": 1, "at": "q = (0, 1/15, 0)", "equivalent_wavevectors": 2, "frequency_cm-1": 10, "speed_km_per_s": 1.8, "lifetime_ps": 230, "percent_of_heat": 2.1}, {"branch": 3, "at": "q = (1/3, 1/15, −1/9)", "equivalent_wavevectors": 4, "frequency_cm-1": 27, "speed_km_per_s": 3.0, "lifetime_ps": 52, "percent_of_heat": 2.0}, {"branch": 3, "at": "q = (0, 0, 1/9)", "equivalent_wavevectors": 2, "frequency_cm-1": 16, "speed_km_per_s": 3.1, "lifetime_ps": 81, "percent_of_heat": 2.0}], "heat_capacity_weighted_anharmonic_linewidth_percent_of_frequency": 2.3, "cubic_forces_at_classical_thermal_displacements_percent_of_harmonic": 20, "four_phonon_percent_of_heat_carrying_phonons_scattering": 7, "tunnelling_percent_of_conductivity": 4}, "ground_state": {"method": "r²SCAN", "program": "dft", "energy_above_hull_meV_per_atom": 0, "magnetic_order": "none"}, "notes_on_the_results": {"notes": ["The direction of the lowest principal value lies 18° from c.", "The conductivity would be 8% higher without four-phonon scattering, and 1% lower in the relaxation-time approximation.", "Our own correction for the longest sound waves, which phono3py's mesh samples poorly, gives 14% of the conductivity.", "The grains' walls are taken to scatter every phonon. The conductivity in grains includes 0.10 W/(m K) of tunnelling, which was calculated again with the walls' scattering added to the modes' widths. The values by axis within one grain include tunnelling.", "Tunnelling isn't calculated again for the mean values without four-phonon scattering and with one isotope of each element, but is held at 0.10 W/(m K).", "By the fitted force constants, the lowest optical mode at Γ is 41 cm⁻¹, moving the atoms mostly along b, with 52% of its kinetic energy on Te (32% on Te3 and 16% on Te1), 29% on Hf and 18% on Cu (18% on Cu1); and the lowest mode of the waves that double the cell, at the zone-boundary point q = (1, 0, 0), is 21 cm⁻¹, moving the atoms mostly along c, with 54% of its kinetic energy on Te (26% on Te2 and 15% on Te3), 28% on Hf and 19% on Cu (15% on Cu2). Under 40 cm⁻¹ the fit can be off by tens of cm⁻¹, and can hide a weak instability. A mode can be low because its atoms are heavy, so these shares needn't show which atom is held most loosely.", "A separate calculation of its harmonic spectrum, by frozen waves, found no imaginary mode at its own wavevectors."]}, "run_times": {"this_property": ["Drawing of randomly displaced supercells: 2 s on 4 vCPUs (Intel Xeon).", "r²SCAN single point, 120 runs: from 50 s (48 atoms, 12 k-points) to 10 min (48 atoms, 18 k-points) on 4 vCPUs, summing to 5.9 h.", "r²SCAN single point, 2 runs (60 atoms, 40 k-points): 6 s each on one H100 GPU.", "phono3py and FourPhonon, phonon Boltzmann transport with three-phonon scattering and randomly sampled four-phonon processes, after a fit of force constants to given forces (12 atoms, 810 three-phonon q-points): 6.3 min on 16 vCPUs (AMD EPYC).", "Together these used 25 vCPU-hours and 12 s of an H100."]}}